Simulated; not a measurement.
{"formula": "Na3LiPa2Te6", "space_group": "C2/m", "property": "refractive index and optical absorption", "method": {"name": "r²SCAN+rVV10 by independent particles, moved to HSE06's gap, without excitons, local fields, phonons or spin–orbit coupling", "program": "dft", "known_error": "We have no test on magnets, and in our tests on 54 other crystals with direct gaps over 1.2 eV, it missed the refractive index measured below the gap by 3% on average."}, "notes": ["Spin–orbit coupling, which is left out, splits a partly filled f shell, and may change the gap and this spectrum markedly.", "The onsets share the error of HSE06's gap. We have no test on such magnets, and in our tests on four magnetic dioxides of actinides HSE06 missed the measured gap by 0.3 eV on average.", "Coordinates of k are in the reciprocal axes of the conventional cell.", "The remaining notes are on the crystal's structure and ground state.", "Few compounds of Pa have been made, so a missing competing phase is likelier than usual.", "A partly filled 5f shell has several states in r²SCAN, and a calculation can end in one that is up to 0.1 eV per atom above the lowest, with another gap and another ranking of the magnetic orders.", "Spin–orbit coupling, which is left out, splits the 5f bands of protactinium, and may change the band gap markedly.", "With moments on an open 5f shell, the gap in r²SCAN+rVV10 was typically one to two thirds of HSE06's in our tests, both without spin–orbit coupling, which may narrow them.", "r²SCAN+rVV10 can choose the wrong magnetic order, or give one to a crystal that really has none."], "caution": "Some of these results are doubtful; see the notes after them.", "structure": {"cell": {"a": 7.703, "b": 13.336, "c": 7.792, "beta": 109.26}, "sites": [["Na", "2a", 0, 0, 0], ["Na", "4g", 0, 0.3338, 0], ["Li", "2d", 0, 0.5, 0.5], ["Pa", "4h", 0, 0.1668, 0.5], ["Te", "4i", 0.242, 0, 0.7367], ["Te", "8j", 0.2466, 0.3319, 0.7351]], "relaxed_in": "r²SCAN+rVV10", "starting_structure": "a calculated one from the Alexandria database"}, "values": {"refractive_index_at_long_wavelengths": 2.44, "electronic_permittivity": 5.96, "refractive_index_at_589_nm": 2.63, "refractive_index_at_589_nm_by_polarisation": {"perpendicular to the ab plane": 2.5, "along b": 2.68, "along a": 2.69}, "birefringence_at_long_wavelengths": 0.134, "birefringence_at_589_nm": 0.186, "abbe_number": null, "onset_of_direct_absorption_at_1_per_μm_eV": 2.26, "onset_above_band_gap_eV": 0.01, "onset_of_direct_absorption_at_10_per_μm_eV": 3.48, "direct_absorption_at_589_nm_per_μm": 0, "efficiency_of_an_ideal_solar_cell_0.5_μm_thick_by_direct_absorption_percent": 11.0}, "ground_state": {"method": "r²SCAN+rVV10", "program": "dft", "energy_above_hull_meV_per_atom": 4, "magnetic_order": "antiferromagnetic"}, "notes_on_the_results": {"notes": ["Every transition is moved up by 1.38 eV, which makes the least direct gap 2.25 eV, as in HSE06. That is also its band gap.", "The transition across r²SCAN+rVV10's least direct gap, at the zone-boundary point k = (0.5, 0.5, −0.5), is forbidden or nearly so: its Kane energy 2|p|²/m is under 0.01 eV. The first transition at that point whose mean Kane energy is 1 eV or more lies 2.09 eV higher.", "The polarisations' onsets lie close together: their spread, from where one reaches 1 per μm to where all do, is 0.02 eV.", "Up to 9 eV, the mean ε₂, smoothed by 0.1 eV, has peaks of 0.33 at 2.9 eV, 9.7 at 4.4 eV and 9.3 at 7.2 eV.", "The mean index rises by 0.1334 from 656 to 486 nm, for an Abbe number of 12.2, which doesn't count, since the crystal absorbs at or near those wavelengths.", "Sunlight (AM1.5G) offers 9.7 mA/cm² above the band gap of 2.25 eV, of which a film 500 nm thick on a mirror, with no reflection at its front, absorbs 6.1. With only the radiative loss of a perfect absorber with that gap, a film's efficiency would be 11.0%. That is as uncertain as the absorption near the edge.", "The shift exceeds the gap that it corrects, so the strength of the absorption near the edge is uncertain. Where that absorption is strong, the index is uncertain too, even at long wavelengths. In a magnet one shift for all transitions is crude, and those within an ion's own shell, which colour many such crystals, are missing. With Pa, spin–orbit coupling could lower the edge by anything from almost nothing to about 1.2 eV, and no value from this spectrum is corrected for that. If p, d or f levels of Pa and Te form a band edge, spin–orbit coupling mixes them, which can brighten a weak or forbidden transition, though not one that parity forbids. r²SCAN+rVV10 misplaces the f levels of Pa, so the transitions from or to them are unreliable.", "The remaining notes are on the crystal's structure and ground state.", "The ground state's moments on protactinium are the spins alone, without the orbital moments that spin–orbit coupling brings. The real moments on protactinium, and their order, may be quite different, or they may vanish."]}, "run_times": {"this_property": ["HSE06 single point with band energies, 2 runs (12 atoms, 3×3×3 k-mesh, bands at 7 k-points, spin-polarised): 4.4 to 6.9 min each on 16 vCPUs.", "PBEsol+U single point, 2 runs (12 atoms, 8 k-points, spin-polarised): 23 s to 2.8 min each on 4 vCPUs (Intel Xeon).", "PBEsol+U search for the lowest filling of the orbitals (12 atoms, 8 k-points, spin-polarised, light settings): 4.4 min on 4 vCPUs (Intel Xeon).", "r²SCAN+rVV10 single point with independent-particle optics, 2 runs (12 atoms, 108 k-points, spin-polarised): 3.6 min (1 k-point for the optics, 44 empty bands) and 9.3 min (90 empty bands, k·p interpolation between the k-points) on 16 vCPUs.", "Together these used 7.0 vCPU-hours."]}}